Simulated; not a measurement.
{"formula": "Dy3Mn3Ga2Si", "space_group": "P-62m", "property": "magnetic moments under pressure", "method": {"name": "r²SCAN, from cells of slightly less and more volume with the shape and atoms relaxed, at 0 K", "program": "our DFT code", "known_error": "In our tests of r²SCAN on three strongly magnetic metals, the net moment's fall with pressure was within 12% of the measured one in two of them, but three times too small in YFe₂, and in 29 crystals whose d ln m/d ln V was 1 or more, another meta-GGA found no magnetic order in half, and typically differed by a factor of two in the rest; none of those tests used our PAW files with 4f in the core."}, "notes": ["r²SCAN can give V, Cr or Mn moments that are too large, or that the real metal lacks, and may then make it far too soft. In one test, on ten metals in which a third or more of the atoms were of those elements and had at least 1 μB, three bulk moduli were 24 to 43% below the measured ones, and the rest within 18%.", "The remaining notes are on the crystal's structure and ground state.", "Dy is calculated as trivalent, with its 4f electrons held in the core, so their moment and levels are left out. Its PAW file is pslibrary's, regenerated with an added f projector that was set by agreement with VASP.", "r²SCAN can give a metal moments that are too large, or that the real one lacks, and can choose the wrong order.", "r²SCAN's large moments on Mn made several metals' volumes over 5% too large in our tests."], "caution": "The crystal's structure or ground state is in some doubt; see the notes after the results.", "values": {"log_moment_slope_with_log_volume": 0.51, "hydrostatic_bulk_modulus_GPa": 77.9}, "structure": {"cell": {"a": 7.075, "c": 4.137}, "sites": [["Dy", "3f", 0.4165, 0, 0], ["Mn", "3g", 0.7698, 0, 0.5], ["Ga", "2d", "1/3", "2/3", 0.5], ["Si", "1a", 0, 0, 0]], "relaxed_in": "r²SCAN", "starting_structure": "a calculated one from the Materials Project"}, "ground_state": {"method": "r²SCAN", "program": "our DFT code", "energy_above_hull_meV_per_atom": 28, "magnetic_order_without_4f_moments": "antiferromagnetic"}, "notes_on_the_results": {"notes": ["With 2% less and more volume (steps of 0.02 in ln V), and the shape and atoms relaxed, in the same magnetic order, the pressure changes by +1.62 and −1.50 GPa, which is a bulk modulus of 77.9 GPa. Each 1% of volume changes a by 0.35% and c by 0.29%.", "The integral of the spin density's size, which is 1.51 μB per atom, changes by −1.05% when squeezed and by +0.97% when stretched, so d ln m/d ln V is 0.51.", "The remaining notes are on the crystal's structure and ground state.", "The crystal lies 28 meV per atom above another structure of this formula, one from the Materials Project in space group P-6.", "A non-collinear magnetic order, of which none was calculated, is likely to be lower.", "In its magnetic order, a distortion strains the crystal by up to 0.6% and shifts atoms by up to 0.03 Å, which is averaged out in the structure that is given."]}, "run_times": {"this_property": ["Our DFT code, r²SCAN relaxation in a fixed cell, 7 runs (18 atoms, 240 k-points, spin-polarised): from 1.7 min (1 step) to 4.5 min (4 steps) on 16 vCPUs (AMD EPYC), summing to 25 min."]}}